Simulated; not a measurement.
{"material": "Cmcm CaAg(010) on Fd-3m TiW(111) [bcc (111)]", "family": "joints between two conductors", "design": {"substrate": "TiW", "film": "CaAg", "fit": 1}, "method": "One abrupt interface between two stoichiometric slabs in vacuum, at 0 K, with the film strained to the substrate. Indices are on the axes of each space group's standard setting. Each crystal was relaxed beforehand in r²SCAN+rVV10 in VASP. The learned potential PET-MAD ranked its faces and endings, and with D3 chose the arrangement, and but for magnetic metals and some other magnets set the film's thinning and inner displacements and each slab's far face, which DFT holds as they are. r²SCAN+rVV10 in our DFT code (PAW, 480 eV, dipole correction) relaxed up to 6 Å on each side of the interface, and the same atoms of each slab alone, for up to three pairs of endings. The values are those of the pair with the highest work of separation less the cost of its two cuts, which is the potential's less what the bare slabs gain in DFT.", "check_against_measurements": {"summary": "The works were compared with published values for 30 pairs. The 6 pairs of solid elements, whose values rest on estimated surface energies, were 0.27 J/m² off (root mean square), but the 24 of a metal on a carbide, nitride or boride, mostly measured as liquid drops and then raised by 28% (the median by which the solid metals' calculated surface energies exceed their liquids' measured surface tensions), were 1.3 J/m² too high on average, and their differences hardly beat predicting none (1.15 against 1.26 J/m²). The work functions of 41 faces, nearly all of elements, were 0.31 eV off, and 0.11 eV too low on average. Works between other compounds, and the distance, are unchecked. About a fifth of the library was added after this comparison: most of its magnets, ordered alloys and semimetals, every crystal of over 24 atoms, and those with Pr, Nd or a noble gas.", "properties": {"work of separation": {"bar": "missed, with an error in a change of 1.18 J/m², against a bar of 0.45 and 1.44 for predicting no change", "least_change_taken_as_resolved": "1.45 J/m²"}, "contact potential": {"bar": "missed, with an error in a change of 0.41 eV, against a bar of 0.30 and 0.82 for predicting no change", "least_change_taken_as_resolved": "0.45 eV"}}}, "warnings": ["Under this face, TiW's ordered cell has planes with unlike shares of Ti and W, where a random alloy's are alike. So its bare levels and the values belong to this ordering and ending, and needn't be the alloy's.", "TiW is a small ordered cell, which stands for a crystal whose mixed atoms are usually disordered.", "Nothing tests how far the two crystals would react in time, or whether this interface could be grown. Other faces, endings or oxygen contents can give very different values."], "substrate": {"formula": "TiW", "space_group": "Fd-3m", "lattice_lengths_A": [6.341, 6.341, 6.341], "face": "(111)", "cells_in_the_ending": 1, "outer_planes_before_relaxing": "W, W at 0.9 Å, Ti at 1.8 Å, Ti at 2.7 Å", "on_the_relaxed_bare_face": "each element's outermost atom lies at a depth of 0.0 Å for W and 1.4 Å for Ti", "bare_work_function_eV": 4.48}, "film": {"formula": "CaAg", "space_group": "Cmcm", "lattice_lengths_A": [3.979, 11.276, 4.695], "face": "(010)", "cells_in_the_ending": 1, "outer_planes_before_relaxing": "Ca, Ag at 0.8 Å, Ag at 2.4 Å", "on_the_relaxed_bare_face": "each element's outermost atom lies at a depth of 0.0 Å for Ca and 0.8 Å for Ag", "note": "The lattice lengths are the unstrained crystal's, and the bare levels the strained film's.", "bare_work_function_eV": 2.94}, "fit": "2 cells of CaAg(010) on 2 of TiW(111), with [001] along [10-1], in 34.8 Å² and 56 atoms; the film is strained by −2.4% and −4.5% in the plane and +3.6% along its normal", "values": {"work_of_separation_J_per_m2": 2.43, "shortest_distance_across_A": 2.92, "contact_potential_eV": -1.54}, "standard_errors": {"work_of_separation_J_per_m2": 0.23, "contact_potential_eV": 0.6}, "definitions": {"work_of_separation_J_per_m2": "The energy to part the interface into two relaxed slabs, with the film still strained.", "shortest_distance_across_A": "The shortest distance between an atom of the substrate and one of the film.", "contact_potential_eV": "The film's work function less the substrate's, on the bare faces that join.", "standard_errors": "Rough allowances for tied endings, a field in a slab, charge in r²SCAN's bands or a semimetal's gap on the k-mesh. They aren't statistical, and leave out the method's own error."}, "search": ["the learned potential PET-MAD, with D3's dispersion, relaxed 30 placings of 3 pairs of endings, and has a work of separation of 2.56 J/m² for this one", "TiW ends, before relaxing and in one cell of its face, in W, W at 0.9 Å, Ti at 1.8 Å, Ti at 2.7 Å", "CaAg ends, before relaxing and in one cell of its face, in Ca, Ag at 0.8 Å, Ag at 2.4 Å", "TiW's indices are on its ordered cell's axes, and its (111) is the (111) face of its parent bcc"], "other_endings": ["in the same DFT with TiW ending in Ti, W at 0.9 Å, W at 1.8 Å, Ti at 2.7 Å, which ranks 0.21 J/m² behind: contact potential −0.34 eV and work of separation 1.98 J/m², with a bare work function of 3.28 eV for TiW and Ag–Ti nearest across (its joined cell's furthest atom, of Ag, moved 0.72 Å)", "in the same DFT with TiW ending in Ti, Ti at 0.9 Å, W at 1.8 Å, W at 2.7 Å, which ranks 0.42 J/m² behind: contact potential −0.40 eV and work of separation 2.01 J/m², with a bare work function of 3.34 eV for TiW and Ag–Ti nearest across (its joined cell's furthest atom, of Ti, moved 0.52 Å)", "another pair of endings ties with the first, in this ranking or in the potential's alone, so its values could have come first"], "bonding": "shortest distance across 2.92 Å (Ag–W, the film's atom first); contacts within 1.17 times their covalent radii and 0.7 Å of both atoms' shortest: Ag–W 11.5 per nm² at 2.92–3.19 Å, Ca–W 20.1 per nm² at 3.02–3.53 Å, Ca–Ti 2.9 per nm² at 3.33 Å", "structure": {"cell_A": [[4.484, 0.0, 0.0], [0.0, 7.766, 0.0], [0.0, 0.0, 43.2]], "symbols": "Ti Ti W W Ti Ti W W Ti Ti W W Ti Ti W W Ti Ti W W Ti Ti W W Ti Ti W W Ti Ti W W Ca Ag Ag Ca Ca Ag Ag Ca Ca Ag Ag Ca Ca Ag Ag Ca Ca Ag Ag Ca Ca Ag Ag Ca", "substrate_atoms": 32, "positions_from_the_learned_potential_A": [[4.48, 2.58, 6.51], [0.0, 7.76, 7.37], [2.25, 1.29, 8.12], [4.48, 2.59, 9.08], [4.48, 7.77, 10.03], [2.24, 1.29, 10.93], [0.0, 2.59, 11.83], [0.0, 0.0, 12.75], [2.24, 1.29, 13.66], [0.0, 2.59, 14.58], [0.0, 7.77, 15.5], [2.24, 1.3, 16.39], [4.48, 2.59, 17.31], [0.0, 0.0, 18.39], [2.24, 1.33, 19.07], [0.0, 2.52, 19.89], [2.24, 6.47, 6.51], [2.24, 3.88, 7.37], [0.0, 5.18, 8.12], [2.24, 6.47, 9.08], [2.24, 3.88, 10.03], [4.48, 5.18, 10.93], [2.24, 6.47, 11.83], [2.24, 3.88, 12.75], [0.0, 5.18, 13.66], [2.24, 6.47, 14.58], [2.24, 3.88, 15.49], [0.0, 5.17, 16.4], [2.25, 6.47, 17.29], [2.24, 3.89, 18.34], [0.0, 5.14, 19.14], [2.24, 6.49, 19.76], [0.02, 0.46, 36.69], [2.26, 6.29, 35.85], [0.01, 6.29, 34.16], [2.25, 0.47, 33.35], [0.01, 6.29, 30.91], [2.25, 0.47, 30.09], [0.01, 4.35, 28.37], [2.25, 6.29, 27.55], [0.01, 0.39, 25.11], [2.25, 6.19, 24.13], [0.01, 6.23, 21.95], [2.25, 4.14, 21.68], [0.02, 4.35, 36.69], [2.26, 2.41, 35.85], [0.01, 2.41, 34.16], [2.25, 4.35, 33.35], [0.01, 2.41, 30.91], [2.25, 4.35, 30.09], [0.01, 0.47, 28.37], [2.25, 2.41, 27.55], [0.01, 4.44, 25.12], [2.25, 2.5, 24.49], [0.01, 2.47, 22.77], [2.25, 0.59, 22.09]], "relaxed_positions_A": [[4.48, 2.58, 6.51], [0.0, 7.76, 7.37], [2.25, 1.29, 8.12], [4.48, 2.59, 9.08], [4.48, 7.77, 10.03], [2.24, 1.29, 10.93], [0.0, 2.59, 11.83], [0.0, 0.0, 12.75], [2.24, 1.29, 13.66], [0.0, 2.59, 14.58], [0.0, 7.78, 15.52], [2.24, 1.32, 16.38], [4.48, 2.62, 17.26], [0.0, 0.02, 18.41], [2.24, 1.37, 19.08], [0.0, 2.55, 19.83], [2.24, 6.47, 6.51], [2.24, 3.88, 7.37], [0.0, 5.18, 8.12], [2.24, 6.47, 9.08], [2.24, 3.88, 10.03], [4.48, 5.18, 10.93], [2.24, 6.47, 11.83], [2.24, 3.88, 12.75], [0.0, 5.18, 13.66], [2.24, 6.47, 14.58], [2.24, 3.89, 15.51], [0.0, 5.19, 16.38], [2.24, 6.5, 17.25], [2.24, 3.93, 18.35], [0.0, 5.15, 19.14], [2.24, 6.49, 19.7], [0.01, 0.47, 36.74], [2.25, 6.29, 35.89], [0.01, 6.3, 34.21], [2.25, 0.47, 33.4], [0.01, 6.29, 30.96], [2.25, 0.47, 30.14], [0.01, 4.36, 28.42], [2.25, 6.3, 27.6], [0.01, 0.39, 25.12], [2.25, 6.19, 24.1], [0.0, 6.23, 21.94], [2.25, 4.15, 21.66], [0.01, 4.35, 36.74], [2.25, 2.41, 35.89], [0.01, 2.41, 34.21], [2.25, 4.35, 33.4], [0.01, 2.41, 30.96], [2.25, 4.35, 30.14], [0.01, 0.47, 28.42], [2.25, 2.41, 27.6], [0.01, 4.45, 25.12], [2.25, 2.5, 24.49], [0.0, 2.47, 22.75], [2.25, 0.6, 22.07]], "largest_force_eV_per_A": 0.01}, "run_times": ["structure search with the learned potential PET-MAD and D3 (56 atoms): 101 s on 16 vCPUs (AMD EPYC).", "r²SCAN+rVV10 relaxation of a slab in our DFT code, 3 runs (24 to 56 atoms): 56 to 617 s each on 16 vCPUs (AMD EPYC).", "r²SCAN+rVV10 single point of a slab in our DFT code, 3 runs (24 to 56 atoms): 89 to 692 s each on 16 vCPUs (AMD EPYC, Intel Xeon).", "r²SCAN+rVV10 relaxation of a slab in our DFT code, 4 runs (32 to 56 atoms): 49 to 153 s each on 16 vCPUs (AMD EPYC).", "r²SCAN+rVV10 single point of a slab in our DFT code, 4 runs (32 to 56 atoms): 25 to 144 s each on 16 vCPUs (AMD EPYC)."]}